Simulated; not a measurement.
{"formula": "CuScSnTe3", "space_group": "Cmcm", "property": "band gap", "method": {"name": "HSE06, without phonons or spin–orbit coupling, but for the values that name the coupling", "program": "dft", "known_error": "In our tests on 80 compounds of Cu or Ag, HSE06 missed the measured gap by 0.35 eV on average, and was usually too narrow."}, "notes": ["The change that spin–orbit coupling makes to the gap is from HSE06 made self-consistent with it.", "Coordinates of k are in the reciprocal axes of the conventional cell."], "structure": {"cell": {"a": 4.147, "b": 14.167, "c": 10.707}, "sites": [["Cu", "4c", 0, 0.4711, 0.25], ["Sc", "4a", 0, 0, 0], ["Sn", "4c", 0, 0.766, 0.25], ["Te", "4c", 0, 0.084, 0.25], ["Te", "8f", 0, 0.3589, 0.0581]], "relaxed_in": "r²SCAN+rVV10", "starting_structure": "a calculated one from the Open Quantum Materials Database"}, "values": {"band_gap_eV": 0.58, "gap_type": "indirect", "valence_top_at": "zone-boundary point k = (0, 1, 0)", "conduction_bottom_at": "zone-boundary point k = (0.5, 0.5, 0)", "least_direct_gap_eV": 1.16, "least_direct_gap_at": "zone-boundary point k = (0, 1, 0)", "band_gap_with_spin_orbit_eV": 0.38, "least_direct_gap_with_spin_orbit_eV": 0.98}, "ground_state": {"method": "r²SCAN+rVV10", "program": "dft", "energy_above_hull_meV_per_atom": 46, "band_gap_eV": 0.21, "band_gap_with_spin_orbit_eV": 0.07, "magnetic_order": "none"}, "run_times": {"this_property": ["HSE06 single point with band energies, 2 runs (12 atoms): 18 s (12 k-points, bands at 1 k-point) and 43 s (81 k-points, bands at 7 k-points) on 16 vCPUs (AMD EPYC).", "HSE06 single point (12 atoms, 81 k-points): 34 s on 16 vCPUs (AMD EPYC).", "HSE06+SOC single point with band energies (12 atoms, 12 k-points, bands at 1 k-point): 55 s on 32 vCPUs (AMD EPYC).", "Together these used 55 vCPU-minutes."]}}